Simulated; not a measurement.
{"material": "amorphous Be₀.₉Mg₀.₁O₁ on 4H-SiC", "family": "amorphous insulators on GaN and silicon carbide", "design": {"channel": "4H-SiC", "host": "Be", "guest": "Mg", "share": 0.1, "nitrogen": 0}, "what": "one periodic stack of amorphous Be₀.₉Mg₀.₁O₁ and 4H-SiC(0001), with two interfaces", "formula": "Be63Mg7C120H24O82Si120", "method": "Quenched from the melt with the learned potential PET-MAD, and partly relaxed in r²SCAN with the channel's inner planes held. The barriers use this stack's line-up, HSE06 edges for the channel, and dielectric-dependent PBE0 edges for the vibrating glass. The channel is two mirrored halves, whose backs are capped with hydrogen and face each other across a gap.", "check_against_measurements": {"summary": "Barriers for holes were compared with 18 photoemission values from three groups, mostly of simple oxides on GaN. A change of insulator within one group's values was 0.63 eV off, against 1.03 eV for predicting no change, but among the metal oxides alone it was hardly better than predicting no change. Barriers for electrons failed the same check (1.6 eV off, no better than no change), and oxynitrides, the interface's own dipole and the other properties are unchecked.", "properties": {"barrier for holes": {"bar": "missed, with an error in a change of 0.63 eV, where 0.5 was allowed and predicting no change gives 1.03", "least_change_taken_as_resolved": "0.65 eV"}}, "failed": {"barrier for electrons": "an error in a change of 1.63 eV, against a bar of 0.50 and 1.60 for predicting no change"}}, "known_limit": "Against 12 measured cases on GaN and SiC, ten of this method's conduction edges were within about 0.8 eV, as often high as low. MgO's was about 3 eV too low, and that of an oxide of Al and Ti 1.5 eV too high. So a change in the barrier for electrons between insulators was no better than predicting none.", "caveats": ["By our own rule, a cell is partly crystallised if its cations' strongest Bragg peak is over half a perfect crystal's. Glassy ones have 0.15 to 0.4 of it, and some lie between.", "The hybrid's gaps of these glasses can miss those of real films by about 2 eV either way. Silica's is 9.9 eV against a measured 8.9 (Afanas'ev and Stesmans, 2000), and MgO's barriers on GaN are 2.3 eV for holes and 0.1 for electrons, against a measured 1.2 and 2.8 (Supardan and colleagues, 2019)."], "quench_ps": 14.1, "partly_crystallised": false, "strongest_bragg_peak_of_the_cations": 0.209, "barriers_ev": {"electrons": 2.515, "holes": 2.272}, "r2scan_gap_at_one_k_point_ev": 2.968, "largest_force_left_ev_angstrom": 0.044, "structure_from_learned_potential": {"lattice_angstrom": [[9.228, 5.328, 0.0], [-9.228, 5.328, 0.0], [0.0, 0.0, 44.003]], "sites_fractional": [["Si", 0.0024, 0.4985, 0.6223], ["Si", 0.1645, 0.8285, 0.6224], ["Si", 0.9951, 0.9988, 0.6213], ["Si", 0.1681, 0.3345, 0.6229], ["Si", 0.3307, 0.6646, 0.6212], ["Si", 0.325, 0.1588, 0.625], ["Si", 0.499, 0.5017, 0.6222], ["Si", 0.6585, 0.8298, 0.6223], ["Si", 0.499, 0.0036, 0.622], ["Si", 0.6678, 0.3413, 0.6246], ["Si", 0.836, 0.672, 0.622], ["Si", 0.8283, 0.1641, 0.624], ["C", 0.1654, 0.6643, 0.6074], ["C", 0.33, 0.9977, 0.6089], ["C", 0.1647, 0.1662, 0.6093], ["C", 0.3335, 0.4997, 0.6075], ["C", 0.4958, 0.8345, 0.608], ["C", 0.4953, 0.3304, 0.6106], ["C", 0.6667, 0.6671, 0.6079], ["C", 0.8272, 0.9976, 0.6088], ["C", 0.6668, 0.1723, 0.6092], ["C", 0.8358, 0.503, 0.6092], ["C", 0.0011, 0.8348, 0.608], ["C", 0.9976, 0.3297, 0.6094], ["Si", 0.1665, 0.6663, 0.565], ["Si", 0.3326, 0.9997, 0.5657], ["Si", 0.1669, 0.167, 0.5658], ["Si", 0.3335, 0.4998, 0.5651], ["Si", 0.4992, 0.8335, 0.5652], ["Si", 0.4988, 0.3323, 0.5664], ["Si", 0.6667, 0.6668, 0.5652], ["Si", 0.8319, 0.9995, 0.5656], ["Si", 0.6671, 0.1684, 0.5659], ["Si", 0.8337, 0.5003, 0.5658], ["Si", 0.0001, 0.8334, 0.5652], ["Si", 0.9993, 0.3324, 0.5659], ["C", 0.1667, 0.5, 0.5514], ["C", 0.3333, 0.8333, 0.5514], ["C", 0.1667, 1.0, 0.5514], ["C", 0.3333, 0.3333, 0.5514], ["C", 0.5, 0.6667, 0.5514], ["C", 0.5, 0.1667, 0.5514], ["C", 0.6667, 0.5, 0.5514], ["C", 0.8333, 0.8333, 0.5514], ["C", 0.6667, 1.0, 0.5514], ["C", 0.8333, 0.3333, 0.5514], ["C", 0.0, 0.6667, 0.5514], ["C", 0.0, 0.1667, 0.5514], ["Si", 0.1667, 0.5, 0.5083], ["Si", 0.3333, 0.8333, 0.5083], ["Si", 0.1667, 1.0, 0.5083], ["Si", 0.3333, 0.3333, 0.5083], ["Si", 0.5, 0.6667, 0.5083], ["Si", 0.5, 0.1667, 0.5083], ["Si", 0.6667, 0.5, 0.5083], ["Si", 0.8333, 0.8333, 0.5083], ["Si", 0.6667, 1.0, 0.5083], ["Si", 0.8333, 0.3333, 0.5083], ["Si", 0.0, 0.6667, 0.5083], ["Si", 0.0, 0.1667, 0.5083], ["C", 0.1667, 0.6667, 0.494], ["C", 0.3333, 0.0, 0.494], ["C", 0.1667, 0.1667, 0.494], ["C", 0.3333, 0.5, 0.494], ["C", 0.5, 0.8333, 0.494], ["C", 0.5, 0.3333, 0.494], ["C", 0.6667, 0.6667, 0.494], ["C", 0.8333, 0.0, 0.494], ["C", 0.6667, 0.1667, 0.494], ["C", 0.8333, 0.5, 0.494], ["C", 0.0, 0.8333, 0.494], ["C", 0.0, 0.3333, 0.494], ["Si", 0.1667, 0.6667, 0.4511], ["Si", 0.3333, 0.0, 0.4511], ["Si", 0.1667, 0.1667, 0.4511], ["Si", 0.3333, 0.5, 0.4511], ["Si", 0.5, 0.8333, 0.4511], ["Si", 0.5, 0.3333, 0.4511], ["Si", 0.6667, 0.6667, 0.4511], ["Si", 0.8333, 0.0, 0.4511], ["Si", 0.6667, 0.1667, 0.4511], ["Si", 0.8333, 0.5, 0.4511], ["Si", 0.0, 0.8333, 0.4511], ["Si", 0.0, 0.3333, 0.4511], ["C", 1.0, 0.5, 0.4369], ["C", 0.1667, 0.8333, 0.4369], ["C", 0.0, 0.0, 0.4369], ["C", 0.1667, 0.3333, 0.4369], ["C", 0.3333, 0.6667, 0.4369], ["C", 0.3333, 0.1667, 0.4369], ["C", 0.5, 0.5, 0.4369], ["C", 0.6667, 0.8333, 0.4369], ["C", 0.5, 1.0, 0.4369], ["C", 0.6667, 0.3333, 0.4369], ["C", 0.8333, 0.6667, 0.4369], ["C", 0.8333, 0.1667, 0.4369], ["Si", 1.0, 0.5, 0.3939], ["Si", 0.1667, 0.8333, 0.3939], ["Si", 0.0, 0.0, 0.3939], ["Si", 0.1667, 0.3333, 0.3939], ["Si", 0.3333, 0.6667, 0.3939], ["Si", 0.3333, 0.1667, 0.3939], ["Si", 0.5, 0.5, 0.3939], ["Si", 0.6667, 0.8333, 0.3939], ["Si", 0.5, 1.0, 0.3939], ["Si", 0.6667, 0.3333, 0.3939], ["Si", 0.8333, 0.6667, 0.3939], ["Si", 0.8333, 0.1667, 0.3939], ["C", 0.1667, 0.6667, 0.3796], ["C", 0.3333, 0.0, 0.3796], ["C", 0.1667, 0.1667, 0.3796], ["C", 0.3333, 0.5, 0.3796], ["C", 0.5, 0.8333, 0.3796], ["C", 0.5, 0.3333, 0.3796], ["C", 0.6667, 0.6667, 0.3796], ["C", 0.8333, 0.0, 0.3796], ["C", 0.6667, 0.1667, 0.3796], ["C", 0.8333, 0.5, 0.3796], ["C", 0.0, 0.8333, 0.3796], ["C", 0.0, 0.3333, 0.3796], ["H", 0.1667, 0.6667, 0.3552], ["H", 0.3333, 0.0, 0.3552], ["H", 0.1667, 0.1667, 0.3552], ["H", 0.3333, 0.5, 0.3552], ["H", 0.5, 0.8333, 0.3552], ["H", 0.5, 0.3333, 0.3552], ["H", 0.6667, 0.6667, 0.3552], ["H", 0.8333, 0.0, 0.3552], ["H", 0.6667, 0.1667, 0.3552], ["H", 0.8333, 0.5, 0.3552], ["H", 0.0, 0.8333, 0.3552], ["H", 0.0, 0.3333, 0.3552], ["Si", 0.9939, 0.4998, 0.9994], ["Si", 0.1695, 0.8348, 0.0007], ["Si", 0.0099, 0.0062, 0.0012], ["Si", 0.1664, 0.3351, 0.0006], ["Si", 0.3257, 0.6625, 0.9987], ["Si", 0.344, 0.1762, 0.9978], ["Si", 0.5063, 0.5106, 0.0013], ["Si", 0.6688, 0.8362, 0.0016], ["Si", 0.5037, 0.0008, 0.9996], ["Si", 0.6691, 0.3383, 0.999], ["Si", 0.8353, 0.6744, 0.0004], ["Si", 0.8342, 0.1659, 0.0006], ["C", 0.1644, 0.6667, 0.0142], ["C", 0.3374, 0.0043, 0.0128], ["C", 0.1744, 0.1727, 0.0142], ["C", 0.3334, 0.502, 0.0136], ["C", 0.4974, 0.8313, 0.0136], ["C", 0.5046, 0.3406, 0.0139], ["C", 0.6705, 0.6729, 0.0158], ["C", 0.8383, 0.0017, 0.0147], ["C", 0.6681, 0.1692, 0.0138], ["C", 0.8319, 0.5047, 0.0142], ["C", 0.0048, 0.8375, 0.0144], ["C", 0.9994, 0.3345, 0.0141], ["Si", 0.1663, 0.6666, 0.0571], ["Si", 0.3344, 0.0011, 0.0567], ["Si", 0.1685, 0.168, 0.0572], ["Si", 0.3332, 0.5005, 0.0571], ["Si", 0.4989, 0.8326, 0.057], ["Si", 0.5008, 0.3344, 0.057], ["Si", 0.6674, 0.6675, 0.058], ["Si", 0.8344, 0.0003, 0.0576], ["Si", 0.6668, 0.1673, 0.057], ["Si", 0.8327, 0.5007, 0.0571], ["Si", 0.0007, 0.8337, 0.0575], ["Si", 0.9996, 0.3334, 0.0572], ["C", 0.1667, 0.5, 0.0714], ["C", 0.3333, 0.8333, 0.0714], ["C", 0.1667, 1.0, 0.0714], ["C", 0.3333, 0.3333, 0.0714], ["C", 0.5, 0.6667, 0.0714], ["C", 0.5, 0.1667, 0.0714], ["C", 0.6667, 0.5, 0.0714], ["C", 0.8333, 0.8333, 0.0714], ["C", 0.6667, 1.0, 0.0714], ["C", 0.8333, 0.3333, 0.0714], ["C", 0.0, 0.6667, 0.0714], ["C", 0.0, 0.1667, 0.0714], ["Si", 0.1667, 0.5, 0.1144], ["Si", 0.3333, 0.8333, 0.1144], ["Si", 0.1667, 1.0, 0.1144], ["Si", 0.3333, 0.3333, 0.1144], ["Si", 0.5, 0.6667, 0.1144], ["Si", 0.5, 0.1667, 0.1144], ["Si", 0.6667, 0.5, 0.1144], ["Si", 0.8333, 0.8333, 0.1144], ["Si", 0.6667, 1.0, 0.1144], ["Si", 0.8333, 0.3333, 0.1144], ["Si", 0.0, 0.6667, 0.1144], ["Si", 0.0, 0.1667, 0.1144], ["C", 0.1667, 0.6667, 0.1288], ["C", 0.3333, 0.0, 0.1288], ["C", 0.1667, 0.1667, 0.1288], ["C", 0.3333, 0.5, 0.1288], ["C", 0.5, 0.8333, 0.1288], ["C", 0.5, 0.3333, 0.1288], ["C", 0.6667, 0.6667, 0.1288], ["C", 0.8333, 0.0, 0.1288], ["C", 0.6667, 0.1667, 0.1288], ["C", 0.8333, 0.5, 0.1288], ["C", 0.0, 0.8333, 0.1288], ["C", 0.0, 0.3333, 0.1288], ["Si", 0.1667, 0.6667, 0.1717], ["Si", 0.3333, 0.0, 0.1717], ["Si", 0.1667, 0.1667, 0.1717], ["Si", 0.3333, 0.5, 0.1717], ["Si", 0.5, 0.8333, 0.1717], ["Si", 0.5, 0.3333, 0.1717], ["Si", 0.6667, 0.6667, 0.1717], ["Si", 0.8333, 0.0, 0.1717], ["Si", 0.6667, 0.1667, 0.1717], ["Si", 0.8333, 0.5, 0.1717], ["Si", 0.0, 0.8333, 0.1717], ["Si", 0.0, 0.3333, 0.1717], ["C", 1.0, 0.5, 0.1858], ["C", 0.1667, 0.8333, 0.1858], ["C", 0.0, 0.0, 0.1858], ["C", 0.1667, 0.3333, 0.1858], ["C", 0.3333, 0.6667, 0.1858], ["C", 0.3333, 0.1667, 0.1858], ["C", 0.5, 0.5, 0.1858], ["C", 0.6667, 0.8333, 0.1858], ["C", 0.5, 1.0, 0.1858], ["C", 0.6667, 0.3333, 0.1858], ["C", 0.8333, 0.6667, 0.1858], ["C", 0.8333, 0.1667, 0.1858], ["Si", 1.0, 0.5, 0.2289], ["Si", 0.1667, 0.8333, 0.2289], ["Si", 0.0, 0.0, 0.2289], ["Si", 0.1667, 0.3333, 0.2289], ["Si", 0.3333, 0.6667, 0.2289], ["Si", 0.3333, 0.1667, 0.2289], ["Si", 0.5, 0.5, 0.2289], ["Si", 0.6667, 0.8333, 0.2289], ["Si", 0.5, 1.0, 0.2289], ["Si", 0.6667, 0.3333, 0.2289], ["Si", 0.8333, 0.6667, 0.2289], ["Si", 0.8333, 0.1667, 0.2289], ["C", 0.1667, 0.6667, 0.2432], ["C", 0.3333, 0.0, 0.2432], ["C", 0.1667, 0.1667, 0.2432], ["C", 0.3333, 0.5, 0.2432], ["C", 0.5, 0.8333, 0.2432], ["C", 0.5, 0.3333, 0.2432], ["C", 0.6667, 0.6667, 0.2432], ["C", 0.8333, 0.0, 0.2432], ["C", 0.6667, 0.1667, 0.2432], ["C", 0.8333, 0.5, 0.2432], ["C", 0.0, 0.8333, 0.2432], ["C", 0.0, 0.3333, 0.2432], ["H", 0.1667, 0.6667, 0.2675], ["H", 0.3333, 0.0, 0.2675], ["H", 0.1667, 0.1667, 0.2675], ["H", 0.3333, 0.5, 0.2675], ["H", 0.5, 0.8333, 0.2675], ["H", 0.5, 0.3333, 0.2675], ["H", 0.6667, 0.6667, 0.2675], ["H", 0.8333, 0.0, 0.2675], ["H", 0.6667, 0.1667, 0.2675], ["H", 0.8333, 0.5, 0.2675], ["H", 0.0, 0.8333, 0.2675], ["H", 0.0, 0.3333, 0.2675], ["O", 0.3504, 0.9182, 0.861], ["O", 0.1709, 0.4626, 0.7076], ["Be", 0.2455, 0.2217, 0.8564], ["O", 0.765, 0.9031, 0.8085], ["Be", 0.181, 0.499, 0.673], ["Be", 0.4532, 0.9923, 0.9301], ["Be", 0.4584, 0.0644, 0.7254], ["Be", 0.1397, 0.147, 0.7939], ["O", 0.0656, 0.6784, 0.709], ["O", 0.3269, 0.455, 0.9172], ["Mg", 0.0075, 0.4809, 0.7255], ["Be", 0.7365, 0.8286, 0.8386], ["O", 0.9126, 0.5983, 0.8231], ["O", 0.8329, 0.5416, 0.9188], ["O", 0.7945, 0.4135, 0.7237], ["Be", 0.9219, 0.8422, 0.681], ["O", 0.2425, 0.2318, 0.8208], ["Be", 0.9081, 0.7098, 0.8443], ["O", 0.0737, 0.9208, 0.7008], ["Be", 0.6051, 0.3201, 0.8056], ["Mg", 0.5855, 0.4812, 0.843], ["Be", 0.6781, 0.1697, 0.9061], ["O", 0.6432, 0.5042, 0.7059], ["O", 0.0953, 0.4174, 0.761], ["Be", 0.2058, 0.4731, 0.938], ["O", 0.4638, 0.169, 0.7994], ["O", 0.5207, 0.1455, 0.9152], ["O", 0.5276, 0.5499, 0.9646], ["Be", 0.026, 0.7178, 0.7447], ["O", 0.8191, 0.1319, 0.964], ["O", 0.5082, 0.4264, 0.8014], ["O", 0.8351, 0.6786, 0.66], ["O", 0.6952, 0.0277, 0.9161], ["O", 0.6691, 0.8389, 0.9636], ["Be", 0.17, 0.8512, 0.6979], ["O", 0.5204, 0.989, 0.9623], ["Be", 0.2316, 0.4928, 0.8877], ["Be", 0.241, 0.5253, 0.7425], ["Be", 0.46, 0.6947, 0.7443], ["O", 0.6719, 0.9846, 0.7054], ["O", 0.1552, 0.3267, 0.9629], ["Mg", 0.8901, 0.0676, 0.6973], ["O", 0.1709, 0.8633, 0.7548], ["Be", 0.6555, 0.3481, 0.6991], ["Be", 0.467, 0.5461, 0.7927], ["Be", 0.4416, 0.4567, 0.9377], ["Be", 0.9063, 0.9854, 0.7877], ["O", 0.8303, 0.3009, 0.9183], ["Mg", 0.4829, 0.1572, 0.867], ["Be", 0.7721, 0.5515, 0.7282], ["O", 0.6626, 0.8536, 0.8679], ["Be", 0.4135, 0.0772, 0.6808], ["Be", 0.8778, 0.7049, 0.9265], ["Be", 0.449, 0.6491, 0.8525], ["O", 0.1001, 0.1648, 0.7045], ["Be", 0.069, 0.17, 0.9475], ["O", 0.0502, 0.8219, 0.8598], ["Be", 0.6786, 0.5368, 0.671], ["O", 0.3278, 0.6427, 0.6587], ["O", 0.512, 0.6725, 0.7068], ["O", 0.8628, 0.6991, 0.7432], ["Be", 0.5158, 0.2603, 0.9397], ["Be", 0.2477, 0.7508, 0.9446], ["Be", 0.4854, 0.0428, 0.7882], ["O", 0.3704, 0.1925, 0.9612], ["Be", 0.4985, 0.5127, 0.7049], ["O", 0.5089, 0.0241, 0.6592], ["O", 0.0135, 0.8528, 0.9169], ["O", 0.5291, 0.4, 0.9194], ["O", 0.5373, 0.1913, 0.7042], ["Be", 0.2047, 0.3296, 0.6981], ["O", 0.2345, 0.8705, 0.8127], ["Be", 0.5865, 0.8283, 0.7986], ["Be", 0.4261, 0.4145, 0.8909], ["Be", 0.68, 0.9949, 0.8804], ["O", 0.678, 0.3835, 0.6612], ["O", 0.9697, 0.488, 0.9635], ["O", 0.6773, 0.1381, 0.8698], ["O", 0.6213, 0.8112, 0.6587], ["O", 0.1664, 0.3364, 0.8685], ["Be", 0.6694, 0.9812, 0.9505], ["Be", 0.9842, 0.5129, 0.8366], ["O", 0.1789, 0.3551, 0.6596], ["O", 0.0314, 0.5102, 0.6599], ["O", 0.8036, 0.8418, 0.7015], ["O", 0.4007, 0.2883, 0.8691], ["Be", 0.0586, 0.6524, 0.6752], ["Mg", 0.1098, 0.0379, 0.7413], ["Be", 0.6648, 0.7097, 0.8813], ["Be", 0.3132, 0.8473, 0.7451], ["Be", 0.8319, 0.4237, 0.9421], ["O", 0.6482, 0.3331, 0.8417], ["Be", 0.9615, 0.4174, 0.8978], ["O", 0.4747, 0.9997, 0.7544], ["O", 0.1161, 0.4899, 0.9111], ["O", 0.808, 0.1457, 0.6612], ["Be", 0.7688, 0.3258, 0.7548], ["O", 0.3834, 0.5171, 0.7604], ["O", 0.1682, 0.8334, 0.9624], ["Be", 0.3385, 0.3609, 0.7469], ["O", 0.9997, 0.5866, 0.7673], ["O", 0.9959, 0.1688, 0.9179], ["Be", 0.1947, 0.8708, 0.8457], ["O", 0.736, 0.3911, 0.7827], ["O", 0.511, 0.5657, 0.8724], ["Mg", 0.1185, 0.3318, 0.8252], ["O", 0.3016, 0.1242, 0.6623], ["O", 0.0895, 0.494, 0.8166], ["Be", 0.9698, 0.2585, 0.7693], ["O", 0.3083, 0.6972, 0.7448], ["O", 0.9885, 0.9918, 0.6584], ["Mg", 0.6855, 0.0018, 0.7501], ["O", 0.3583, 0.3746, 0.7123], ["O", 0.1227, 0.0863, 0.8767], ["O", 0.6691, 0.3382, 0.9616], ["Be", 0.1504, 0.8983, 0.788], ["Be", 0.4779, 0.6637, 0.6714], ["Be", 0.8601, 0.1746, 0.9289], ["O", 0.8873, 0.9759, 0.7507], ["O", 0.2668, 0.2182, 0.7655], ["O", 0.7104, 0.6853, 0.9151], ["O", 0.3401, 0.8412, 0.9176], ["Be", 0.059, 0.9262, 0.8854], ["O", 0.5169, 0.9396, 0.8086], ["Be", 0.0845, 0.1976, 0.889], ["O", 0.5202, 0.5302, 0.6596], ["O", 0.8193, 0.2141, 0.7558], ["O", 0.7631, 0.7028, 0.8514], ["Be", 0.6847, 0.5235, 0.9154], ["Be", 0.0894, 0.5278, 0.7834], ["Be", 0.3749, 0.2582, 0.797], ["O", 0.044, 0.0225, 0.9636], ["O", 0.2869, 0.6408, 0.9614], ["O", 0.004, 0.1767, 0.7937], ["Be", 0.6804, 0.7041, 0.9503], ["O", 0.3241, 0.6532, 0.8707], ["O", 0.587, 0.802, 0.7632], ["Be", 0.8711, 0.5384, 0.7905], ["Be", 0.3359, 0.7938, 0.8839], ["Be", 0.7568, 0.297, 0.8561], ["O", 0.4919, 0.6654, 0.8175], ["Be", 0.6535, 0.8287, 0.6962], ["Be", 0.6523, 0.0554, 0.677], ["O", 0.0603, 0.9755, 0.7907], ["O", 0.827, 0.7019, 0.9638], ["Be", 0.3804, 0.8931, 0.8262], ["O", 0.3313, 0.949, 0.7063], ["Be", 0.8327, 0.8261, 0.7359], ["Be", 0.0835, 0.9106, 0.947], ["O", 0.1503, 0.8011, 0.6591], ["O", 0.9159, 0.4095, 0.8639], ["Be", 0.134, 0.068, 0.6817]]}, "structure_after_r2scan": {"lattice_angstrom": [[9.228, 5.328, 0.0], [-9.228, 5.328, 0.0], [0.0, 0.0, 44.003]], "sites_fractional": [["Si", 0.003, 0.4971, 0.6223], ["Si", 0.1643, 0.8266, 0.6224], ["Si", 0.995, 0.9971, 0.6216], ["Si", 0.1684, 0.3327, 0.6228], ["Si", 0.3314, 0.6633, 0.6214], ["Si", 0.3252, 0.1571, 0.6249], ["Si", 0.4993, 0.4999, 0.6221], ["Si", 0.659, 0.8284, 0.6224], ["Si", 0.4996, 0.0022, 0.622], ["Si", 0.6679, 0.3391, 0.6246], ["Si", 0.8358, 0.6702, 0.6222], ["Si", 0.8285, 0.163, 0.6239], ["C", 0.1661, 0.6633, 0.6074], ["C", 0.3303, 0.9962, 0.6089], ["C", 0.1645, 0.1644, 0.6093], ["C", 0.3337, 0.4983, 0.6075], ["C", 0.4966, 0.8333, 0.6081], ["C", 0.4954, 0.3288, 0.6105], ["C", 0.6669, 0.6658, 0.6079], ["C", 0.8278, 0.9965, 0.6088], ["C", 0.6671, 0.1709, 0.6091], ["C", 0.8361, 0.5016, 0.6093], ["C", 0.001, 0.8336, 0.6081], ["C", 0.998, 0.3286, 0.6093], ["Si", 0.1668, 0.6662, 0.5651], ["Si", 0.3326, 0.9992, 0.5658], ["Si", 0.1668, 0.1666, 0.5659], ["Si", 0.3336, 0.4995, 0.5652], ["Si", 0.4991, 0.8333, 0.5654], ["Si", 0.4987, 0.3318, 0.5664], ["Si", 0.6669, 0.6667, 0.5654], ["Si", 0.8319, 0.9992, 0.5657], ["Si", 0.6672, 0.1682, 0.566], ["Si", 0.8339, 0.5001, 0.5659], ["Si", 0.0001, 0.8331, 0.5654], ["Si", 0.9992, 0.3321, 0.5659], ["C", 0.1667, 0.5, 0.5514], ["C", 0.3333, 0.8333, 0.5514], ["C", 0.1667, 1.0, 0.5514], ["C", 0.3333, 0.3333, 0.5514], ["C", 0.5, 0.6667, 0.5514], ["C", 0.5, 0.1667, 0.5514], ["C", 0.6667, 0.5, 0.5514], ["C", 0.8333, 0.8333, 0.5514], ["C", 0.6667, 1.0, 0.5514], ["C", 0.8333, 0.3333, 0.5514], ["C", 0.0, 0.6667, 0.5514], ["C", 0.0, 0.1667, 0.5514], ["Si", 0.1667, 0.5, 0.5083], ["Si", 0.3333, 0.8333, 0.5083], ["Si", 0.1667, 1.0, 0.5083], ["Si", 0.3333, 0.3333, 0.5083], ["Si", 0.5, 0.6667, 0.5083], ["Si", 0.5, 0.1667, 0.5083], ["Si", 0.6667, 0.5, 0.5083], ["Si", 0.8333, 0.8333, 0.5083], ["Si", 0.6667, 1.0, 0.5083], ["Si", 0.8333, 0.3333, 0.5083], ["Si", 0.0, 0.6667, 0.5083], ["Si", 0.0, 0.1667, 0.5083], ["C", 0.1667, 0.6667, 0.494], ["C", 0.3333, 0.0, 0.494], ["C", 0.1667, 0.1667, 0.494], ["C", 0.3333, 0.5, 0.494], ["C", 0.5, 0.8333, 0.494], ["C", 0.5, 0.3333, 0.494], ["C", 0.6667, 0.6667, 0.494], ["C", 0.8333, 0.0, 0.494], ["C", 0.6667, 0.1667, 0.494], ["C", 0.8333, 0.5, 0.494], ["C", 0.0, 0.8333, 0.494], ["C", 0.0, 0.3333, 0.494], ["Si", 0.1667, 0.6667, 0.4511], ["Si", 0.3333, 0.0, 0.4511], ["Si", 0.1667, 0.1667, 0.4511], ["Si", 0.3333, 0.5, 0.4511], ["Si", 0.5, 0.8333, 0.4511], ["Si", 0.5, 0.3333, 0.4511], ["Si", 0.6667, 0.6667, 0.4511], ["Si", 0.8333, 0.0, 0.4511], ["Si", 0.6667, 0.1667, 0.4511], ["Si", 0.8333, 0.5, 0.4511], ["Si", 0.0, 0.8333, 0.4511], ["Si", 0.0, 0.3333, 0.4511], ["C", 1.0, 0.5, 0.4369], ["C", 0.1667, 0.8333, 0.4369], ["C", 0.0, 0.0, 0.4369], ["C", 0.1667, 0.3333, 0.4369], ["C", 0.3333, 0.6667, 0.4369], ["C", 0.3333, 0.1667, 0.4369], ["C", 0.5, 0.5, 0.4369], ["C", 0.6667, 0.8333, 0.4369], ["C", 0.5, 1.0, 0.4369], ["C", 0.6667, 0.3333, 0.4369], ["C", 0.8333, 0.6667, 0.4369], ["C", 0.8333, 0.1667, 0.4369], ["Si", 1.0, 0.5, 0.3939], ["Si", 0.1667, 0.8333, 0.3939], ["Si", 0.0, 0.0, 0.3939], ["Si", 0.1667, 0.3333, 0.3939], ["Si", 0.3333, 0.6667, 0.3939], ["Si", 0.3333, 0.1667, 0.3939], ["Si", 0.5, 0.5, 0.3939], ["Si", 0.6667, 0.8333, 0.3939], ["Si", 0.5, 1.0, 0.3939], ["Si", 0.6667, 0.3333, 0.3939], ["Si", 0.8333, 0.6667, 0.3939], ["Si", 0.8333, 0.1667, 0.3939], ["C", 0.1667, 0.6667, 0.3796], ["C", 0.3333, 0.0, 0.3796], ["C", 0.1667, 0.1667, 0.3796], ["C", 0.3333, 0.5, 0.3796], ["C", 0.5, 0.8333, 0.3796], ["C", 0.5, 0.3333, 0.3796], ["C", 0.6667, 0.6667, 0.3796], ["C", 0.8333, 0.0, 0.3796], ["C", 0.6667, 0.1667, 0.3796], ["C", 0.8333, 0.5, 0.3796], ["C", 0.0, 0.8333, 0.3796], ["C", 0.0, 0.3333, 0.3796], ["H", 0.1667, 0.6667, 0.3552], ["H", 0.3333, 0.0, 0.3552], ["H", 0.1667, 0.1667, 0.3552], ["H", 0.3333, 0.5, 0.3552], ["H", 0.5, 0.8333, 0.3552], ["H", 0.5, 0.3333, 0.3552], ["H", 0.6667, 0.6667, 0.3552], ["H", 0.8333, 0.0, 0.3552], ["H", 0.6667, 0.1667, 0.3552], ["H", 0.8333, 0.5, 0.3552], ["H", 0.0, 0.8333, 0.3552], ["H", 0.0, 0.3333, 0.3552], ["Si", 0.9927, 0.4977, 0.9992], ["Si", 0.1682, 0.8323, 0.0005], ["Si", 0.0084, 0.0039, 0.0012], ["Si", 0.1657, 0.3333, 0.0006], ["Si", 0.3247, 0.6605, 0.9988], ["Si", 0.3424, 0.1732, 0.9977], ["Si", 0.5047, 0.5076, 0.001], ["Si", 0.6674, 0.8339, 0.0016], ["Si", 0.5023, 0.9982, 0.9996], ["Si", 0.6678, 0.3357, 0.999], ["Si", 0.834, 0.6717, 0.0004], ["Si", 0.8334, 0.1641, 0.0007], ["C", 0.1633, 0.6647, 0.0142], ["C", 0.3361, 0.0018, 0.0128], ["C", 0.1732, 0.1706, 0.0142], ["C", 0.3328, 0.5001, 0.0137], ["C", 0.4965, 0.8294, 0.0137], ["C", 0.5033, 0.3383, 0.0138], ["C", 0.6689, 0.6703, 0.0157], ["C", 0.8372, 0.9997, 0.0147], ["C", 0.6671, 0.1672, 0.0138], ["C", 0.8309, 0.5026, 0.0142], ["C", 0.0036, 0.8353, 0.0143], ["C", 0.9989, 0.3331, 0.0141], ["Si", 0.1659, 0.6662, 0.057], ["Si", 0.3341, 0.0006, 0.0566], ["Si", 0.1684, 0.1676, 0.0571], ["Si", 0.333, 0.5001, 0.057], ["Si", 0.4986, 0.832, 0.0569], ["Si", 0.5005, 0.3341, 0.0568], ["Si", 0.6671, 0.6671, 0.0579], ["Si", 0.8343, 0.9998, 0.0575], ["Si", 0.6666, 0.167, 0.0569], ["Si", 0.8324, 0.5004, 0.057], ["Si", 0.0005, 0.8334, 0.0573], ["Si", 0.9994, 0.3331, 0.057], ["C", 0.1667, 0.5, 0.0714], ["C", 0.3333, 0.8333, 0.0714], ["C", 0.1667, 1.0, 0.0714], ["C", 0.3333, 0.3333, 0.0714], ["C", 0.5, 0.6667, 0.0714], ["C", 0.5, 0.1667, 0.0714], ["C", 0.6667, 0.5, 0.0714], ["C", 0.8333, 0.8333, 0.0714], ["C", 0.6667, 1.0, 0.0714], ["C", 0.8333, 0.3333, 0.0714], ["C", 0.0, 0.6667, 0.0714], ["C", 0.0, 0.1667, 0.0714], ["Si", 0.1667, 0.5, 0.1144], ["Si", 0.3333, 0.8333, 0.1144], ["Si", 0.1667, 1.0, 0.1144], ["Si", 0.3333, 0.3333, 0.1144], ["Si", 0.5, 0.6667, 0.1144], ["Si", 0.5, 0.1667, 0.1144], ["Si", 0.6667, 0.5, 0.1144], ["Si", 0.8333, 0.8333, 0.1144], ["Si", 0.6667, 1.0, 0.1144], ["Si", 0.8333, 0.3333, 0.1144], ["Si", 0.0, 0.6667, 0.1144], ["Si", 0.0, 0.1667, 0.1144], ["C", 0.1667, 0.6667, 0.1288], ["C", 0.3333, 0.0, 0.1288], ["C", 0.1667, 0.1667, 0.1288], ["C", 0.3333, 0.5, 0.1288], ["C", 0.5, 0.8333, 0.1288], ["C", 0.5, 0.3333, 0.1288], ["C", 0.6667, 0.6667, 0.1288], ["C", 0.8333, 0.0, 0.1288], ["C", 0.6667, 0.1667, 0.1288], ["C", 0.8333, 0.5, 0.1288], ["C", 0.0, 0.8333, 0.1288], ["C", 0.0, 0.3333, 0.1288], ["Si", 0.1667, 0.6667, 0.1717], ["Si", 0.3333, 0.0, 0.1717], ["Si", 0.1667, 0.1667, 0.1717], ["Si", 0.3333, 0.5, 0.1717], ["Si", 0.5, 0.8333, 0.1717], ["Si", 0.5, 0.3333, 0.1717], ["Si", 0.6667, 0.6667, 0.1717], ["Si", 0.8333, 0.0, 0.1717], ["Si", 0.6667, 0.1667, 0.1717], ["Si", 0.8333, 0.5, 0.1717], ["Si", 0.0, 0.8333, 0.1717], ["Si", 0.0, 0.3333, 0.1717], ["C", 1.0, 0.5, 0.1858], ["C", 0.1667, 0.8333, 0.1858], ["C", 0.0, 0.0, 0.1858], ["C", 0.1667, 0.3333, 0.1858], ["C", 0.3333, 0.6667, 0.1858], ["C", 0.3333, 0.1667, 0.1858], ["C", 0.5, 0.5, 0.1858], ["C", 0.6667, 0.8333, 0.1858], ["C", 0.5, 1.0, 0.1858], ["C", 0.6667, 0.3333, 0.1858], ["C", 0.8333, 0.6667, 0.1858], ["C", 0.8333, 0.1667, 0.1858], ["Si", 1.0, 0.5, 0.2289], ["Si", 0.1667, 0.8333, 0.2289], ["Si", 0.0, 0.0, 0.2289], ["Si", 0.1667, 0.3333, 0.2289], ["Si", 0.3333, 0.6667, 0.2289], ["Si", 0.3333, 0.1667, 0.2289], ["Si", 0.5, 0.5, 0.2289], ["Si", 0.6667, 0.8333, 0.2289], ["Si", 0.5, 1.0, 0.2289], ["Si", 0.6667, 0.3333, 0.2289], ["Si", 0.8333, 0.6667, 0.2289], ["Si", 0.8333, 0.1667, 0.2289], ["C", 0.1667, 0.6667, 0.2432], ["C", 0.3333, 0.0, 0.2432], ["C", 0.1667, 0.1667, 0.2432], ["C", 0.3333, 0.5, 0.2432], ["C", 0.5, 0.8333, 0.2432], ["C", 0.5, 0.3333, 0.2432], ["C", 0.6667, 0.6667, 0.2432], ["C", 0.8333, 0.0, 0.2432], ["C", 0.6667, 0.1667, 0.2432], ["C", 0.8333, 0.5, 0.2432], ["C", 0.0, 0.8333, 0.2432], ["C", 0.0, 0.3333, 0.2432], ["H", 0.1667, 0.6667, 0.2675], ["H", 0.3333, 0.0, 0.2675], ["H", 0.1667, 0.1667, 0.2675], ["H", 0.3333, 0.5, 0.2675], ["H", 0.5, 0.8333, 0.2675], ["H", 0.5, 0.3333, 0.2675], ["H", 0.6667, 0.6667, 0.2675], ["H", 0.8333, 0.0, 0.2675], ["H", 0.6667, 0.1667, 0.2675], ["H", 0.8333, 0.5, 0.2675], ["H", 0.0, 0.8333, 0.2675], ["H", 0.0, 0.3333, 0.2675], ["O", 0.3566, 0.9073, 0.8604], ["O", 0.1733, 0.459, 0.7075], ["Be", 0.2363, 0.2038, 0.8566], ["O", 0.768, 0.899, 0.8092], ["Be", 0.1831, 0.4958, 0.6729], ["Be", 0.4507, 0.9864, 0.9302], ["Be", 0.456, 0.0537, 0.725], ["Be", 0.1419, 0.1409, 0.7944], ["O", 0.0642, 0.6724, 0.709], ["O", 0.3275, 0.455, 0.9168], ["Mg", 0.0082, 0.4744, 0.7254], ["Be", 0.7484, 0.8361, 0.8402], ["O", 0.9064, 0.5912, 0.8227], ["O", 0.8301, 0.5377, 0.9187], ["O", 0.7938, 0.4066, 0.7237], ["Be", 0.9193, 0.8355, 0.6816], ["O", 0.2449, 0.2268, 0.8212], ["Be", 0.9178, 0.7103, 0.8442], ["O", 0.0719, 0.9156, 0.701], ["Be", 0.6043, 0.3117, 0.8058], ["Mg", 0.6228, 0.5048, 0.8392], ["Be", 0.6775, 0.166, 0.9063], ["O", 0.6431, 0.4996, 0.7062], ["O", 0.0968, 0.4097, 0.7608], ["Be", 0.2072, 0.4722, 0.938], ["O", 0.4643, 0.1587, 0.8002], ["O", 0.5203, 0.1396, 0.9153], ["O", 0.5256, 0.5459, 0.9642], ["Be", 0.0251, 0.7106, 0.7447], ["O", 0.8182, 0.1295, 0.9641], ["O", 0.5127, 0.4182, 0.8012], ["O", 0.8338, 0.6752, 0.6603], ["O", 0.6951, 0.0248, 0.9164], ["O", 0.6679, 0.8359, 0.9636], ["Be", 0.169, 0.8469, 0.6977], ["O", 0.5187, 0.9846, 0.9624], ["Be", 0.2338, 0.4854, 0.8884], ["Be", 0.2428, 0.5173, 0.7427], ["Be", 0.4622, 0.6878, 0.7446], ["O", 0.6731, 0.9813, 0.7053], ["O", 0.1562, 0.325, 0.9629], ["Mg", 0.8909, 0.0629, 0.6947], ["O", 0.1703, 0.8546, 0.7551], ["Be", 0.656, 0.3413, 0.699], ["Be", 0.468, 0.5349, 0.7924], ["Be", 0.441, 0.4543, 0.9367], ["Be", 0.9093, 0.9799, 0.7885], ["O", 0.83, 0.2982, 0.9183], ["Mg", 0.4832, 0.148, 0.8666], ["Be", 0.7717, 0.5446, 0.7284], ["O", 0.6666, 0.8507, 0.8688], ["Be", 0.4126, 0.0738, 0.6805], ["Be", 0.875, 0.7001, 0.9268], ["Be", 0.4481, 0.6306, 0.8516], ["O", 0.0993, 0.1604, 0.7047], ["Be", 0.071, 0.1688, 0.9475], ["O", 0.059, 0.8129, 0.8605], ["Be", 0.6776, 0.5325, 0.6712], ["O", 0.329, 0.6403, 0.6589], ["O", 0.5109, 0.6666, 0.7069], ["O", 0.861, 0.6913, 0.7439], ["Be", 0.5134, 0.2545, 0.9396], ["Be", 0.2441, 0.7446, 0.9442], ["Be", 0.4862, 0.034, 0.788], ["O", 0.3685, 0.1876, 0.961], ["Be", 0.498, 0.5074, 0.7056], ["O", 0.51, 0.0228, 0.6591], ["O", 0.0098, 0.8474, 0.917], ["O", 0.5275, 0.3937, 0.919], ["O", 0.5395, 0.1843, 0.7044], ["Be", 0.2051, 0.3244, 0.6979], ["O", 0.2359, 0.8574, 0.8125], ["Be", 0.5906, 0.8196, 0.7986], ["Be", 0.4309, 0.3977, 0.8892], ["Be", 0.6816, 0.9913, 0.8812], ["O", 0.6777, 0.3797, 0.6613], ["O", 0.968, 0.4858, 0.9634], ["O", 0.6788, 0.1342, 0.8699], ["O", 0.6225, 0.8078, 0.6589], ["O", 0.1631, 0.3297, 0.8688], ["Be", 0.6688, 0.9785, 0.9508], ["Be", 0.9824, 0.5072, 0.8363], ["O", 0.1797, 0.3515, 0.6595], ["O", 0.0329, 0.5068, 0.6599], ["O", 0.8021, 0.836, 0.7023], ["O", 0.3815, 0.2556, 0.8722], ["Be", 0.0578, 0.6478, 0.6751], ["Mg", 0.1076, 0.0308, 0.7416], ["Be", 0.6662, 0.7052, 0.8816], ["Be", 0.3119, 0.8356, 0.7479], ["Be", 0.8297, 0.4203, 0.9422], ["O", 0.6481, 0.3304, 0.8421], ["Be", 0.9628, 0.4155, 0.8978], ["O", 0.4705, 0.9887, 0.7542], ["O", 0.1176, 0.4903, 0.9111], ["O", 0.8079, 0.145, 0.6611], ["Be", 0.7675, 0.3166, 0.7546], ["O", 0.3861, 0.508, 0.7602], ["O", 0.1658, 0.8293, 0.9622], ["Be", 0.3396, 0.3513, 0.7469], ["O", 0.9999, 0.5784, 0.7671], ["O", 0.9964, 0.168, 0.9183], ["Be", 0.2015, 0.8608, 0.8459], ["O", 0.7362, 0.3817, 0.7828], ["O", 0.5185, 0.5502, 0.8705], ["Mg", 0.117, 0.3256, 0.8257], ["O", 0.3009, 0.1219, 0.6622], ["O", 0.0879, 0.4881, 0.8164], ["Be", 0.9717, 0.2513, 0.7693], ["O", 0.3093, 0.6885, 0.7463], ["O", 0.9863, 0.9887, 0.6587], ["Mg", 0.6928, 0.9945, 0.7501], ["O", 0.3583, 0.367, 0.7122], ["O", 0.0987, 0.0704, 0.8744], ["O", 0.6677, 0.3352, 0.9615], ["Be", 0.1516, 0.8906, 0.7885], ["Be", 0.4789, 0.6591, 0.6713], ["Be", 0.8603, 0.1728, 0.9293], ["O", 0.8884, 0.9684, 0.7518], ["O", 0.2681, 0.2101, 0.7658], ["O", 0.7057, 0.6797, 0.9154], ["O", 0.3387, 0.8349, 0.9173], ["Be", 0.0528, 0.9162, 0.8849], ["O", 0.5189, 0.9289, 0.8076], ["Be", 0.0756, 0.1891, 0.8883], ["O", 0.5205, 0.5271, 0.6596], ["O", 0.8212, 0.2075, 0.7557], ["O", 0.7772, 0.7109, 0.8523], ["Be", 0.6817, 0.5189, 0.9152], ["Be", 0.0909, 0.5209, 0.7831], ["Be", 0.3763, 0.2497, 0.7978], ["O", 0.0438, 0.02, 0.9635], ["O", 0.2855, 0.638, 0.9615], ["O", 0.0061, 0.1706, 0.794], ["Be", 0.6781, 0.7004, 0.9506], ["O", 0.3314, 0.6439, 0.8707], ["O", 0.5928, 0.7934, 0.7629], ["Be", 0.8708, 0.5303, 0.7899], ["Be", 0.3398, 0.7838, 0.8838], ["Be", 0.7571, 0.2935, 0.8564], ["O", 0.4941, 0.6539, 0.8169], ["Be", 0.6531, 0.8248, 0.6963], ["Be", 0.6524, 0.0559, 0.6775], ["O", 0.0629, 0.9687, 0.7918], ["O", 0.8254, 0.699, 0.9638], ["Be", 0.3834, 0.8802, 0.8256], ["O", 0.3297, 0.9465, 0.705], ["Be", 0.8288, 0.8181, 0.7369], ["Be", 0.0803, 0.906, 0.9471], ["O", 0.1473, 0.7967, 0.6591], ["O", 0.9159, 0.4067, 0.8639], ["Be", 0.1336, 0.0633, 0.6819]]}, "definitions": "The barrier for holes is the channel's valence edge less the insulator's, and that for electrons is the insulator's conduction edge less the channel's. By our own rule, the glass's valence edge passes over one filled level for every 20 anions, which in oxides usually puts it 0.2 to 0.7 eV under the highest, and with nitrogen can put it further. Its conduction edge passes over up to as many empty levels that are spread over fewer than ten atoms.", "run_times": ["r²SCAN and HSE06 on the channel's crystal (8 atoms): 8 s on 16 vCPUs (Intel Xeon).", "melt, quench and vibrations of the glass with PET-MAD, 6 runs (150 atoms): 2,165 to 2,335 s each on 4 vCPUs (Intel Xeon).", "r²SCAN relaxation of the glass in the DFT code, 6 runs (150 atoms): 106 to 310 s each on 16 vCPUs (AMD EPYC, Intel Xeon).", "levels of the glass in the DFT code, once with HSE06 and twice with dielectric-dependent PBE0, 6 runs (150 atoms): 158 to 509 s each on 16 vCPUs (AMD EPYC, Intel Xeon).", "melt and quench of the insulator on the channel with PET-MAD, 10 runs (320 atoms): 1,686 to 2,667 s each on 16 vCPUs (AMD EPYC).", "r²SCAN relaxation of the stack in the DFT code, 10 runs (416 atoms): 156 to 467 s each on 16 vCPUs (AMD EPYC, Intel Xeon)."]}